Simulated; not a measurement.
{"formula": "Ba2CoTiO6", "space_group": "C2/m", "property": "band gap", "method": {"name": "HSE06, without phonons or spin–orbit coupling", "program": "dft", "known_error": "In our tests on 44 magnetic insulators of 3d metals, HSE06 missed the measured gap, mostly an edge of absorption, by 0.7 eV on average, and was usually too wide."}, "notes": ["Whether the gap is direct is judged in the zone of the magnetic cell, which is twice as large as the crystal's primitive cell and folds its bands.", "The remaining notes are on the crystal's structure and ground state.", "r²SCAN+U can choose the wrong magnetic order, or give one to a crystal that really has none.", "With a U, an order of the d orbitals can distort a crystal far more than it really does."], "structure": {"cell": {"a": 9.868, "b": 5.779, "c": 9.997, "beta": 110.73}, "sites": [["Ba", "4i", 0.1274, 0, 0.388], ["Ba", "4i", 0.2883, 0, 0.8565], ["Co", "2a", 0, 0, 0], ["Co", "2d", 0, 0.5, 0.5], ["Ti", "4i", 0.4051, 0, 0.2187], ["O", "4i", 0.1973, 0, 0.1265], ["O", "4i", 0.3956, 0, 0.6243], ["O", "8j", 0.0517, 0.2566, 0.8782], ["O", "8j", 0.1168, 0.2795, 0.6207]], "relaxed_in": "r²SCAN+U (U = 2.3 eV on Co and 1.4 eV on Ti)", "starting_structure": "a calculated one from the Alexandria database"}, "values": {"band_gap_eV": 2.03, "gap_type": "indirect, but nearly direct", "least_direct_gap_eV": 2.05, "sizes_of_the_largest_moments_within_atomic_spheres_μB": {"Co": 3.08, "O": 0.16}}, "ground_state": {"method": "r²SCAN+U", "program": "dft", "energy_above_hull_meV_per_atom": 38, "band_gap_eV": 0.86, "magnetic_order": "antiferromagnetic", "kind_of_order_is_decided_in_this_method": false}, "notes_on_the_results": {"notes": ["The remaining notes are on the crystal's structure and ground state.", "The crystal's relaxation began in space group R-3m with 20 atoms in the primitive cell, and didn't keep that symmetry."]}, "run_times": {"this_property": ["HSE06 single point with band energies (40 atoms, 18 k-points, bands at 6 k-points, spin-polarised): 2.1 min on 32 vCPUs (AMD EPYC)."]}}